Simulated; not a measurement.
{"material": "amorphous Co₆₅Cr₂₃Hf₁₂", "nominal_atomic_percent": {"Co": 65.0, "Cr": 23.0, "Hf": 12.0}, "how_its_cells_were_made": "The learned potential PET-OMat-S 1.0 cooled 4 melts of about 100 atoms (starting temperature 1700 to 1900 K) at 14 to 44 K/ps, with its pressure corrected to DFT's, to 45% of their starting temperature, and then to 300 K in a few ps. VASP, in r²SCAN at one k-point, with collinear spin from a ferromagnetic start, then relaxed each glass's atoms and volume at 0 K. So fast a quench leaves more disorder than a real glass has, and the composition may really crystallise or unmix.", "cell": "Number 1 of 2. One cell's values scatter about the glass's.", "atoms_in_the_cell": {"Co": 64, "Cr": 23, "Hf": 12}, "structure": {"method": "A learned potential's quench, relaxed in r²SCAN by VASP.", "cubic_cell_side_angstrom": 10.798, "positions_angstrom": {"Co": [[4.87, 5.49, 8.71], [6.37, 10.4, 0.25], [3.64, 3.1, 2.48], [3.04, 5.24, 3.78], [1.02, 0.56, 0.69], [1.76, 1.56, 3.13], [8.14, 10.25, 4.96], [6.81, 8.14, 4.73], [9.07, 7.51, 9.43], [2.77, 5.13, 1.31], [3.43, 8.47, 6.04], [1.24, 6.45, 2.31], [10.16, 5.31, 9.39], [4.06, 3.66, 10.68], [9.35, 0.96, 8.45], [3.9, 3.26, 8.14], [7.61, 3.69, 1.91], [10.7, 7.06, 0.36], [1.68, 3.12, 7.66], [8.64, 6.42, 5.2], [7.24, 5.96, 3.44], [3.67, 7.2, 2.21], [3.51, 0.09, 5.58], [0.34, 8.61, 2.57], [7.76, 0.1, 7.12], [1.86, 2.87, 0.98], [0.1, 4.73, 0.95], [1.28, 7.57, 6.5], [2.96, 1.13, 7.64], [6.4, 4.89, 10.5], [9.85, 6.74, 7.12], [10.21, 10.63, 6.16], [7.46, 4.05, 5.07], [7.96, 1.08, 1.28], [1.58, 9.83, 4.82], [5.82, 2.62, 3.14], [2.5, 2.1, 9.76], [0.45, 5.99, 4.83], [2.43, 10.49, 9.63], [6.37, 6.04, 6.01], [4.19, 6.47, 10.74], [0.62, 7.38, 8.88], [6.15, 9.86, 8.54], [9.61, 4.45, 6.01], [7.22, 1.1, 9.47], [2.22, 10.06, 2.62], [1.24, 3.94, 5.48], [5.39, 7.61, 7.31], [0.82, 5.34, 7.35], [4.52, 9.29, 1.58], [10.66, 2.49, 4.24], [4.05, 9.91, 7.8], [0.1, 9.53, 9.94], [9.63, 0.63, 10.72], [8.52, 8.35, 3.34], [6.26, 7.74, 2.13], [4.15, 9.19, 3.87], [8.32, 9.73, 9.35], [4.41, 9.43, 10.14], [9.84, 6.64, 2.88], [4.67, 1.05, 9.56], [5.62, 3.92, 6.73], [0.73, 0.91, 8.57], [5.2, 4.48, 4.45]], "Cr": [[6.43, 1.57, 5.25], [10.24, 8.43, 5.05], [1.21, 4.02, 2.99], [10.07, 2.55, 1.76], [7.71, 2.68, 7.42], [4.82, 6.93, 4.36], [9.07, 1.8, 5.73], [10.06, 9.1, 7.7], [5.94, 2.29, 0.71], [8.16, 1.96, 3.56], [8.49, 3.16, 10.31], [1.59, 9.81, 7.34], [1.16, 1.33, 5.89], [0.1, 2.81, 10.05], [6.02, 3.18, 9.08], [10.15, 3.22, 7.87], [4.23, 0.79, 3.27], [2.22, 7.59, 4.17], [7.79, 8.26, 7.12], [3.57, 0.79, 0.96], [9.37, 4.43, 3.47], [5.42, 1.28, 7.27], [5.73, 9.78, 5.94]], "Hf": [[3.54, 2.7, 5.32], [3.12, 7.69, 8.6], [6.69, 10.34, 2.91], [8.42, 5.86, 0.79], [7.83, 5.37, 8.12], [8.87, 9.04, 0.96], [2.02, 4.96, 9.63], [5.35, 5.1, 1.96], [6.42, 7.66, 9.93], [10.16, 0.07, 3.35], [2.07, 8.45, 0.56], [3.33, 5.62, 6.36]]}}, "density": {"method": "The volume that VASP's r²SCAN gave after the learned potential's quench.", "known_error": "Against 31 measured amorphous metals it was 3% high on average, and its root-mean-square error in a change was 9%.", "g_per_cm3": 9.38}}